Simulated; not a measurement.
{"formula": "ScPd4Cu", "space_group": "C2/m", "property": "Bader charges", "method": {"name": "r²SCAN, with Bader's analysis of the density", "program": "our DFT code", "known_error": "In our tests on over 100 crystals, our DFT code's and VASP's mean charges of an element differed by 0.01 e in the median, and by about 0.3 e at most, in perchlorates, where our DFT code's match a calculation with all the electrons."}, "notes": ["Sites are numbered by element in the order of the structure's list, and are given only where an element's atoms differ by 0.05 e or more.", "A Bader charge is not an oxidation state: in a salt it's usually smaller, and in an alloy it also counts how the atoms share the space.", "Our own script averages the atoms' charges, and gives any maximum of the density on a bond between two like atoms of a non-metal or metalloid to those atoms.", "Electrons between the atoms, as in an electride, count as an atom's unless the density has a maximum there."], "values": {"mean_charges_e": {"Sc": 1.65, "Pd": -0.44, "Cu": 0.1}, "charges_of_unlike_sites_e": {"Pd1": -0.4, "Pd2": -0.48}, "mean_basin_volumes_Å3": {"Sc": 9.7, "Pd": 17.1, "Cu": 12.3}}, "structure": {"cell": {"a": 9.051, "b": 3.73, "c": 5.645, "beta": 108.56}, "sites": [["Sc", "2a", 0, 0, 0], ["Pd", "4i", 0.3373, 0, 0.6667], ["Pd", "4i", 0.3405, 0, 0.1802], ["Cu", "2c", 0, 0, 0.5]], "relaxed_in": "r²SCAN", "starting_structure": "a calculated one from the Alexandria database"}, "ground_state": {"method": "r²SCAN", "program": "our DFT code", "energy_above_hull_meV_per_atom": 83, "magnetic_order": "none"}, "run_times": {"this_property": ["Our DFT code, r²SCAN single point with Bader charges (6 atoms, 972 k-points): 54 s on 4 vCPUs (Intel Xeon)."]}}